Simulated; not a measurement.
{"formula": "AgTe", "space_group": "Pnma", "property": "refractive index and optical absorption", "method": {"name": "r²SCAN+rVV10 by independent particles, moved to HSE06's gap, without excitons, local fields, phonons or spin–orbit coupling", "program": "dft", "known_error": "In our tests on 54 crystals with direct gaps over 1.2 eV, it missed the refractive index measured below the gap by 3% on average, while Abbe numbers were about a quarter too high, and absorption near the edge was often only half the measured."}, "notes": ["Local fields, which are strong in a molecule or a molecular ion, would lower the index most along its bonds, and can halve the birefringence. If p, d or f levels of Te form a band edge, spin–orbit coupling mixes them, which can brighten a weak or forbidden transition, though not one that parity forbids, and can shrink the spread between polarisations.", "The onsets share the error of HSE06's gap. In our tests on 80 compounds of Cu or Ag, HSE06 missed the measured gap by 0.35 eV on average, and was usually too narrow.", "The remaining notes are on the crystal's structure and ground state.", "r²SCAN+rVV10 puts Cu's and Ag's filled d levels too high, so such a compound's gap is typically 0.6 to 1.1 eV too narrow, and can close."], "caution": "Some of these results are doubtful; see the notes after them.", "values": {"refractive_index_at_long_wavelengths": 4.27, "electronic_permittivity": 18.2, "refractive_index_at_589_nm": 4.14, "refractive_index_at_589_nm_by_polarisation": {"along a": 4.16, "along b": 4.44, "along c": 4.1}, "birefringence_at_long_wavelengths": 1.26, "birefringence_at_589_nm": 0.336, "abbe_number": null, "onset_of_direct_absorption_at_1_per_μm_eV": 0.95, "onset_above_band_gap_eV": 0.11, "onset_of_direct_absorption_at_10_per_μm_eV": 1.34, "direct_absorption_at_589_nm_per_μm": 67, "efficiency_of_an_ideal_solar_cell_0.5_μm_thick_by_direct_absorption_percent": 25.3}, "structure": {"cell": {"a": 19.889, "b": 8.941, "c": 4.656}, "sites": [["Ag", "4c", 0.0578, 0.25, 0.2099], ["Ag", "4c", 0.3457, 0.25, 0.2155], ["Ag", "8d", 0.0688, 0.4959, 0.6086], ["Te", "4c", 0.2402, 0.25, 0.8109], ["Te", "4c", 0.4746, 0.25, 0.7993], ["Te", "8d", 0.1586, 0.0226, 0.0692]], "relaxed_in": "r²SCAN+rVV10", "starting_structure": "a calculated one from the Materials Project"}, "ground_state": {"method": "r²SCAN+rVV10", "program": "dft", "energy_above_hull_meV_per_atom": 8, "magnetic_order": "none"}, "notes_on_the_results": {"notes": ["Every transition is moved up by 0.29 eV, which makes the least direct gap 0.86 eV, as in HSE06. The band gap in HSE06 is 0.84 eV, and without phonons nothing is absorbed between the two.", "The transition across r²SCAN+rVV10's least direct gap, at Γ, is weak: its Kane energy 2|p|²/m is 0.62 eV, as a mean over polarisations (1.8 along a, 0.00 along b and 0.00 along c). The first transition at that point whose mean Kane energy is 1 eV or more lies 0.19 eV higher.", "Some polarisation reaches 1 per μm at 0.88 eV, and at 1.20 eV all of them do, a spread of 0.33 eV. By axis, it is first reached at 0.88 eV along a, 1.04 eV along b and 1.20 eV along c.", "Up to 8 eV, the mean ε₂, smoothed by 0.1 eV, has a peak of 28 at 1.9 eV.", "Light of 589 nm lies above the direct gap, so the index there is the real part of a complex one, which we haven't tested and which can change fast with the wavelength. The mean index doesn't rise from 656 nm to 486, where it is 4.83 and 3.02, so it has no Abbe number.", "Sunlight (AM1.5G) offers 52.6 mA/cm² above the band gap of 0.84 eV, of which a film 500 nm thick on a mirror, with no reflection at its front, absorbs 50.0. With only the radiative loss of a perfect absorber with that gap, a film's efficiency would be 25.3%.", "Spin–orbit coupling, which is left out, narrows the least direct gap by 0.12 eV, and may move the onsets by as much.", "The remaining notes are on the crystal's structure and ground state.", "Learned potentials relaxed some other structures of this formula and put them higher, and DFT didn't calculate them, so one may still be lower."]}, "run_times": {"this_property": ["HSE06 single point with band energies (32 atoms, 15 k-points, bands at 9 k-points): 75 s on 32 vCPUs (AMD EPYC).", "HSE06 single point (32 atoms, 15 k-points): 41 s on 32 vCPUs (AMD EPYC).", "r²SCAN+rVV10 single point with independent-particle optics (32 atoms, 40 k-points, 429 bands, k·p interpolation between the k-points): 2.0 min on 16 vCPUs (AMD EPYC).", "r²SCAN+rVV10 single point with independent-particle optics (32 atoms, 40 k-points, 1 k-point for the optics, 48 empty bands): 77 s on 16 vCPUs (AMD EPYC).", "Together these used 1.9 vCPU-hours."]}}